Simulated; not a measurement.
{"formula": "SiC", "space_group": "R3m", "property": "point defect", "of": {"defect": "N on C's site", "site": ["C", "3a", 0, 0, 0.5835]}, "method": {"name": "HSE06 supercell at one k-point, with the atoms held where r²SCAN left them after a search in PBEsol, and corrected for its size", "program": "VASP 6.6.1, with our DFT code for the band gap and the permittivities, and pydefect 0.10.1 for the correction", "known_error": "Twenty donors' levels were 0.13 eV from measured ones on average, but the eight deeper than 0.1 eV were 0.3 off and the worst 1.2."}, "notes": ["Charges from +1 to −1 were calculated, in a supercell of 120 atoms whose images lie 10.7 Å apart. There, at one mean-value k-point, away from Γ, VASP relaxed ten defect structures with PBEsol, and then, with r²SCAN, the best at each charge that the defect held. A relaxation stops, often at its first step in the second functional, once it is predicted to gain under 4 meV more in the first or 8 meV in the second, and that gain is counted. One that runs out of steps may have up to 50 meV left. The size correction (after Kumagai and Oba) uses a static permittivity of 9.8 to 10.3 by axis. Of three sites it is on the one that is lowest at a charge of +1, by 0.02 and 0.09 eV in PBEsol. Its other charges were started only there, and on another site its levels may differ. Of the five sites that C has, only three were calculated.", "Only the nearest neighbours are listed, so longer bonds may be left out.", "The remaining notes are on the crystal's structure and ground state.", "The gap in r²SCAN is typically 20 to 30% too narrow, by our tests."], "caution": "Some of these results are doubtful; see the notes after them.", "structure": {"cell": {"a": 3.078, "c": 37.775}, "sites": [["Si", "3a", 0, 0, 0], ["Si", "3a", 0, 0, 0.1334], ["Si", "3a", 0, 0, 0.2668], ["Si", "3a", 0, 0, 0.5334], ["Si", "3a", 0, 0, 0.7334], ["C", "3a", 0, 0, 0.05], ["C", "3a", 0, 0, 0.1833], ["C", "3a", 0, 0, 0.3167], ["C", "3a", 0, 0, 0.5835], ["C", "3a", 0, 0, 0.7835]], "relaxed_in": "r²SCAN", "starting_structure": "a calculated one from the Materials Project"}, "values": {"host_band_gap_eV": 2.85, "stable_charges": [1, 0], "transition_levels": [{"charges": "+1/0", "above_valence_band_eV": 2.81, "below_conduction_band_eV": 0.05, "kind": "shallow donor"}]}, "measured": ["Measured on SiC (15R, R3m): defect level below the conduction band 0.052 eV (for N, 60 to 1000 K, donor, donor density 3e16 cm-3, Hall data).", "Measured on SiC (15R, R3m): defect level below the conduction band 0.1 eV (for N, donor, deeper level, cubic site).", "Measured on SiC (15R, R3m): defect level below the conduction band 0.052 eV (for N, donor).", "Measured on SiC (15R, R3m): defect level below the conduction band 49.3 meV, or 0.0493 eV (for N, donor, shallowest site, infrared absorption).", "Measured on SiC (15R, R3m): defect level below the conduction band 53 meV (for N, donor, shallower sites, Hall effect)."], "ground_state": {"method": "r²SCAN", "program": "our DFT code", "energy_above_hull_meV_per_atom": 0, "magnetic_order": "none"}, "notes_on_the_results": {"notes": ["VASP then ran HSE06 on two of the defect's structures and on the perfect cell, with the atoms held. Those are the states that were stable in r²SCAN or might become so, and the hybrid hasn't tested any other charge. The valence-band top is the perfect cell's highest level, moved by r²SCAN's step from its k-point to the true top, and the gap of 2.9 eV is HSE06's by our DFT code.", "As the Fermi level rises through the gap, the defect's charge goes from +1 to 0. (+1/0) is shallow: no deeper state of its electron was found, and a hydrogen-like model with a calculated band mass of 0.36 free-electron masses binds it by roughly 0.049 eV. No negative state was found to be stable in the gap.", "Counting from the valence-band top, the study from r²SCAN's energies, in the same gap, has (+1/0) shallow, about 0.049 eV from the conduction-band bottom by a hydrogen-like model.", "At a charge of +1, it has 4 Si at 1.91 Å, where C had 4 Si at 1.89 Å.", "In HSE06 some of the charge is in a band at a charge of 0, so that state is left out.", "At a charge of −1 the extra electrons spread widely from each of the search's usual starting structures that settled in PBEsol, whose conduction band lies too low. So four distorted starting structures were relaxed again at a k-point where that band lies 0.66 eV higher. None gave a settled structure with those electrons localised in the gap. A DX centre isn't ruled out.", "These further numbers aren't settled. A state at a charge of 0 isn't counted, since some of the charge is in a band. If it is counted, then by HSE06's own states, at +1 and 0, (+1/0) lies 0.01 eV below the conduction-band bottom. The energy of so spread an electron depends on the cell. At its one k-point, the perfect crystal's lowest empty level lies 0.35 eV above the conduction-band bottom, and the electron gains up to 0.11 eV by exchange with itself.", "A shallow level's depth isn't the hybrid's own, since the model takes its mass and permittivity from the study in r²SCAN. HSE06 often makes so wide a gap too narrow, by a few tenths of an eV or, in the widest, by over 2 eV, so levels may lie further from one edge or both than is given, and one just inside the true gap may be missed.", "The remaining notes are on the crystal's structure and ground state.", "Another structure of this formula is level with the crystal within the error of its estimate. The estimate rests on a stored DFT result in VASP's r²SCAN, shifted by a fit to the scale of our DFT code's r²SCAN. Only the shift depends on a structure that a learned potential relaxed."]}, "run_times": {"this_property": ["Our DFT code, r²SCAN single point (10 atoms, 121 k-points): 5 s on 4 vCPUs (AMD EPYC).", "Our DFT code, HSE06 single point with band energies (10 atoms, 121 k-points, bands at 2 k-points): 2.6 min on 16 vCPUs (AMD EPYC).", "Our DFT code, r²SCAN single point with band energies (10 atoms, 200 k-points, bands at 4 k-points): 7 s on 4 vCPUs (AMD EPYC).", "Our DFT code, r²SCAN DFPT Γ-point phonons, permittivity and Born charges with their ground state (10 atoms, 121 k-points, 256-point k-mesh for the density and further k-points of its own for the field's response): 18 s on 16 vCPUs (AMD EPYC).", "pydefect, finite-size charge corrections, 10 runs: 2 s each on 4 vCPUs, summing to 20 s.", "Its runs, timed or not, include those on the perfect crystal, and the semilocal search for the defect's structures."]}}